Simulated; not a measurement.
{"material": "amorphous SiO₂/largely crystalline HfO₂ with an oxide layer of 75% Ta and 25% Pm", "family": "dipole layers between amorphous silica and largely crystalline hafnia", "design": {"dopant": "Pm", "codopant": "Ta", "share": 75}, "added_cations_1e14_per_cm2": {"Pm": 1.81, "Ta": 5.44}, "method": "Learned potentials made this structure. NEP89 quenched the two films, and PET-MAD relaxed them, and then, with every mass set to 25 u, melted the middle of the stack at 5000 K, held it at 3200 K for 4.5 ps, cooled it to 1400 K in 9 ps and then to 100 K, and relaxed it. r²SCAN in our DFT code at 500 eV (PAW, Γ point, dipole correction) then relaxed it for up to 12 steps, towards 0.12 eV/Å. Atoms tagged 0 stayed where the potentials put them, and those tagged 2 moved as one body. The undoped stacks' and crystalline oxides' values were calculated beforehand in our DFT code, with the same PAW files. A threshold shift is the vacuum step of a blank, which is the same stack with a layer of HfO₂, less this stack's. The learned potential is poor for open 4f shells, so it melted La in place of Pm, and only the DFT relaxation tells the two apart. There Pm is trivalent, with its 4f electrons held in the core, so their levels are left out of the gap.", "check_against_measurements": "This method missed its check: for six elements, differences between mean shifts were 0.32 V off, where 0.25 was allowed and predicting no change gives 0.44. That supports a large change's direction, and not its size. The other quantities are unchecked. No measured shift was compared for Pm.", "limits": "There is no silicon channel, gate metal or fixed charge, and the layer was put at the interface by hand. The potentials have no explicit long-range electrostatics. PET-MAD's energies favour large dipoles more than r²SCAN's do, so it probably exaggerates differences between layers. The slab's free faces can set its gap. The melt's height is fixed by an assumed volume for each oxide, which the added thickness mostly repeats.", "note": "This is one small glass. Its step scatters from glass to glass by 0.6 to 1.2 V, depending on the layer, so only the mean of many is a prediction. A state's shares are as our DFT code divides it among the atoms, and another division would give other shares.", "caution": "Some of these results are doubtful; see the notes after them.", "zero_of_the_shifts": "The blank only adds HfO₂ to HfO₂, which should shift nothing, yet its vacuum step lies 0.26 ± 0.05 V from that of the stack with no layer, for an unknown cause. So the zero of these shifts is unsure by about that much, and those from the blank were mostly more negative than the measured ones. This layer's mean shift is negative from the blank and positive from the stack with no layer, so the calculation doesn't show which way it moves a threshold.", "threshold_shift_of_all_cells_V": {"mean": -0.23, "standard_error": 0.068, "cells": 128, "mean_from_the_stack_with_no_layer": 0.035}, "r2SCAN": {"vacuum_step_hafnia_less_silica_eV": -1.078, "slab_gap_eV": 3.606, "highest_filled_state_shares": {"O": 0.94, "Si": 0.0, "Hf": 0.05, "Ta": 0.0, "Pm": 0.0}, "lowest_empty_state_shares": {"O": 0.35, "Si": 0.02, "Hf": 0.01, "Ta": 0.63, "Pm": 0.0}, "threshold_shift_V": -0.602, "largest_force_left_eV_per_angstrom": 0.108, "dopants": {"Pm": {"effective_coordination_number": 6.2, "oxygen_bond_angstrom": 2.467, "share_of_its_oxygens_on_Si": 0.23, "share_of_its_oxygens_on_Hf": 0.85}, "Ta": {"effective_coordination_number": 4.82, "oxygen_bond_angstrom": 1.923, "share_of_its_oxygens_on_Si": 0.36, "share_of_its_oxygens_on_Hf": 0.44}}, "Si_O_Si_bridges": 42, "oxygens_on_one_Si": 12, "O_O_bonds": 0}, "structure_from_the_learned_potentials": {"cell_angstrom": [10.5, 10.5, 30.0], "elements": "O O Si O O Si O Si Si O O O Si O O O O O O O O O O Si O O O O O Si Si O Si Si O O O O Si O O O O Si Si O Si Si Si O O Si Si O Si O O O Si O O O Si O Si O O Si O O O Si O O Hf O O O Hf O Hf O O O O O O Hf O O Hf O O O O O Hf O Hf O Hf O Hf O Hf Hf O Hf Hf Hf O Hf O O Hf O O Hf O Hf O Hf O O O O O O O O Hf Hf O Hf O O O O Hf O Hf O O O Ta Pm O O O O Pm O Ta O O O O Ta O O O O O O O Ta O Ta Ta O", "tags": "10111001000001111011110001100110010111100010001010000010110100100001101012122121121112211211112112221122221222212121212211221221111211122221121211111111111111111111111111", "positions_angstrom": [[6.875, 7.005, 11.464], [4.267, 9.809, 8.904], [2.165, 2.851, 10.675], [9.899, 3.465, 13.518], [0.728, 2.567, 11.395], [1.011, 0.326, 6.857], [6.202, 9.382, 6.984], [6.5, 1.469, 13.002], [4.406, 6.244, 7.326], [1.91, 1.123, 5.756], [3.037, 5.492, 7.716], [6.726, 3.792, 5.296], [10.164, 8.204, 6.744], [1.235, 6.862, 9.975], [7.19, 1.821, 11.577], [3.668, 0.328, 15.088], [8.907, 3.889, 11.191], [7.624, 4.59, 7.714], [0.532, 8.658, 11.843], [8.235, 8.94, 14.254], [2.938, 3.937, 11.698], [2.765, 1.368, 10.199], [8.337, 10.475, 7.974], [10.288, 6.881, 9.286], [7.386, 8.302, 9.023], [1.856, 3.823, 9.419], [8.376, 9.149, 11.504], [5.408, 3.419, 7.578], [9.9, 5.67, 8.28], [4.143, 1.745, 14.591], [6.65, 9.334, 14.46], [10.489, 1.35, 7.562], [3.357, 1.663, 6.282], [1.771, 7.89, 11.113], [8.288, 2.269, 6.643], [2.711, 4.633, 16.728], [2.663, 6.824, 11.992], [8.664, 6.198, 16.725], [7.893, 7.935, 10.535], [9.252, 4.658, 5.792], [2.946, 2.609, 7.563], [0.332, 9.541, 6.131], [0.132, 8.604, 14.354], [2.288, 4.052, 7.892], [7.985, 3.82, 6.324], [8.599, 2.178, 9.278], [7.833, 2.884, 10.52], [4.647, 9.438, 7.363], [2.825, 10.365, 9.452], [0.233, 6.815, 6.109], [1.908, 10.267, 8.081], [6.268, 4.406, 8.567], [8.918, 1.454, 7.881], [4.84, 5.424, 5.96], [3.215, 4.423, 15.204], [10.433, 8.205, 8.358], [1.334, 9.881, 16.921], [6.57, 3.787, 10.012], [7.622, 9.087, 7.638], [9.14, 6.926, 10.391], [4.16, 0.255, 6.51], [5.475, 5.844, 8.534], [10.3, 3.766, 12.009], [4.175, 7.852, 7.116], [10.364, 5.351, 6.748], [8.543, 8.26, 6.585], [1.026, 4.237, 6.89], [2.252, 5.282, 12.423], [0.663, 5.134, 12.058], [4.233, 2.712, 5.366], [4.962, 1.977, 13.181], [5.255, 3.833, 5.981], [5.265, 2.191, 15.787], [6.63, 0.665, 24.644], [9.357, 2.192, 20.231], [6.633, 4.164, 24.653], [1.378, 0.662, 24.644], [0.237, 0.8, 21.043], [2.674, 9.405, 24.275], [9.858, 5.671, 18.957], [3.471, 4.613, 18.56], [9.4, 2.412, 22.884], [9.885, 2.85, 18.369], [5.197, 0.841, 21.083], [9.057, 0.818, 16.172], [9.071, 7.664, 24.696], [6.678, 5.911, 22.692], [6.169, 5.86, 20.565], [7.792, 3.472, 19.732], [6.674, 9.414, 22.686], [3.763, 8.033, 19.572], [7.36, 2.182, 14.2], [2.261, 4.172, 20.033], [0.292, 7.477, 21.121], [6.679, 2.421, 22.69], [4.648, 6.099, 19.24], [0.404, 1.174, 17.436], [1.426, 5.908, 22.692], [2.676, 2.408, 24.278], [6.63, 7.666, 24.645], [0.011, 9.335, 20.364], [10.345, 3.911, 21.049], [7.926, 9.411, 24.27], [4.146, 9.407, 22.884], [0.012, 0.662, 23.17], [7.927, 2.41, 24.274], [7.042, 8.913, 18.527], [7.927, 5.911, 24.277], [2.675, 5.906, 24.279], [0.012, 7.661, 23.171], [3.82, 7.658, 24.702], [7.724, 10.455, 17.381], [3.824, 4.157, 24.704], [7.747, 0.934, 20.614], [5.26, 7.659, 23.174], [10.445, 8.244, 18.652], [4.149, 5.909, 22.891], [8.53, 4.421, 17.944], [1.378, 7.658, 24.647], [0.015, 4.162, 23.174], [5.416, 4.1, 21.044], [6.645, 9.684, 20.451], [9.071, 0.659, 24.695], [9.398, 9.412, 22.878], [4.393, 2.83, 18.98], [3.819, 0.653, 24.697], [1.429, 2.418, 22.691], [6.028, 7.807, 14.201], [6.449, 1.152, 18.322], [5.458, 7.749, 21.014], [8.561, 7.539, 18.538], [5.266, 4.161, 23.178], [8.512, 8.602, 20.406], [6.128, 2.327, 20.038], [8.475, 3.553, 15.934], [4.151, 2.411, 22.89], [1.425, 9.409, 22.688], [9.074, 4.16, 24.698], [5.26, 0.659, 23.172], [8.831, 8.698, 16.754], [0.762, 5.639, 20.328], [1.382, 4.161, 24.652], [9.744, 0.729, 13.401], [9.399, 5.911, 22.888], [1.564, 8.165, 17.605], [2.661, 1.873, 20.609], [9.57, 0.295, 18.782], [2.125, 6.557, 18.983], [6.533, 4.208, 17.268], [2.533, 9.194, 10.531], [4.092, 0.309, 17.364], [6.37, 9.93, 15.92], [6.412, 3.688, 15.502], [3.014, 2.888, 14.701], [8.818, 6.512, 13.897], [0.537, 2.311, 15.769], [3.49, 8.289, 17.559], [9.52, 7.494, 15.497], [6.735, 4.798, 13.757], [4.808, 9.653, 19.37], [7.406, 5.992, 19.105], [2.088, 1.457, 18.444], [6.382, 10.361, 13.244], [2.508, 5.29, 14.028], [2.033, 9.142, 19.672], [7.077, 6.513, 13.284], [4.811, 4.746, 15.27], [9.45, 2.206, 14.84], [9.698, 9.444, 12.947], [0.72, 7.084, 16.294]]}, "structure_after_r2SCAN": {"cell_angstrom": [10.5, 10.5, 30.0], "elements": "O O Si O O Si O Si Si O O O Si O O O O O O O O O O Si O O O O O Si Si O Si Si O O O O Si O O O O Si Si O Si Si Si O O Si Si O Si O O O Si O O O Si O Si O O Si O O O Si O O Hf O O O Hf O Hf O O O O O O Hf O O Hf O O O O O Hf O Hf O Hf O Hf O Hf Hf O Hf Hf Hf O Hf O O Hf O O Hf O Hf O Hf O O O O O O O O Hf Hf O Hf O O O O Hf O Hf O O O Ta Pm O O O O Pm O Ta O O O O Ta O O O O O O O Ta O Ta Ta O", "tags": "10111001000001111011110001100110010111100010001010000010110100100001101012122121121112211211112112221122221222212121212211221221111211122221121211111111111111111111111111", "positions_angstrom": [[6.812, 6.844, 11.336], [4.267, 9.809, 8.904], [2.097, 2.785, 10.645], [9.902, 3.259, 13.535], [0.645, 2.488, 11.318], [1.011, 0.326, 6.857], [6.202, 9.382, 6.984], [6.366, 1.184, 12.876], [4.406, 6.244, 7.326], [1.91, 1.123, 5.756], [3.037, 5.492, 7.716], [6.726, 3.792, 5.296], [10.164, 8.204, 6.744], [1.245, 6.802, 9.942], [7.035, 1.64, 11.458], [3.462, 0.03, 15.048], [8.778, 3.749, 11.293], [7.624, 4.59, 7.714], [0.521, 8.572, 11.783], [8.122, 8.628, 14.117], [2.867, 3.855, 11.671], [2.728, 1.308, 10.202], [8.337, 10.475, 7.974], [10.288, 6.881, 9.286], [7.386, 8.302, 9.023], [1.823, 3.784, 9.4], [8.324, 9.04, 11.464], [5.408, 3.419, 7.578], [9.9, 5.67, 8.28], [3.959, 1.412, 14.481], [6.541, 9.025, 14.308], [10.489, 1.35, 7.562], [3.357, 1.663, 6.282], [1.776, 7.808, 11.099], [8.288, 2.269, 6.643], [2.543, 4.134, 16.604], [2.597, 6.711, 12.007], [8.508, 5.806, 16.588], [7.845, 7.83, 10.507], [9.252, 4.658, 5.792], [2.946, 2.609, 7.563], [0.332, 9.541, 6.131], [0.014, 8.261, 14.266], [2.288, 4.052, 7.892], [7.985, 3.82, 6.324], [8.599, 2.178, 9.278], [7.744, 2.775, 10.521], [4.647, 9.438, 7.363], [2.812, 10.315, 9.46], [0.233, 6.815, 6.109], [1.908, 10.267, 8.081], [6.268, 4.406, 8.567], [8.918, 1.454, 7.881], [4.84, 5.424, 5.96], [3.049, 4.074, 15.07], [10.433, 8.205, 8.358], [1.084, 9.4, 16.748], [6.535, 3.747, 9.999], [7.622, 9.087, 7.638], [9.133, 6.87, 10.376], [4.16, 0.255, 6.51], [5.475, 5.844, 8.534], [10.221, 3.634, 12.023], [4.175, 7.852, 7.116], [10.364, 5.351, 6.748], [8.543, 8.26, 6.585], [1.026, 4.237, 6.89], [2.146, 5.17, 12.402], [0.556, 5.026, 12.029], [4.233, 2.712, 5.366], [4.807, 1.611, 13.074], [5.255, 3.833, 5.981], [5.073, 1.875, 15.668], [6.393, 0.111, 24.461], [9.161, 1.687, 20.069], [6.396, 3.61, 24.47], [1.142, 0.109, 24.461], [0.06, 0.286, 20.858], [2.437, 8.851, 24.092], [9.72, 5.181, 18.785], [3.277, 4.102, 18.431], [9.163, 1.859, 22.702], [9.723, 2.377, 18.244], [4.941, 0.32, 20.895], [8.906, 0.476, 16.026], [8.834, 7.111, 24.513], [6.441, 5.357, 22.509], [5.988, 5.317, 20.388], [7.588, 2.967, 19.575], [6.438, 8.86, 22.504], [3.632, 7.511, 19.329], [7.222, 1.902, 14.071], [2.078, 3.618, 19.915], [0.078, 6.939, 20.945], [6.442, 1.867, 22.507], [4.514, 5.558, 19.026], [0.276, 0.716, 17.298], [1.19, 5.355, 22.509], [2.44, 1.854, 24.095], [6.394, 7.112, 24.462], [-0.119, 8.801, 20.199], [10.133, 3.402, 20.876], [7.689, 8.857, 24.087], [3.91, 8.853, 22.702], [-0.224, 0.108, 22.987], [7.69, 1.857, 24.091], [6.905, 8.482, 18.341], [7.69, 5.358, 24.094], [2.438, 5.352, 24.096], [-0.225, 7.108, 22.988], [3.583, 7.105, 24.519], [7.619, 10.055, 17.253], [3.588, 3.603, 24.521], [7.522, 0.412, 20.415], [5.024, 7.105, 22.991], [10.283, 7.743, 18.485], [3.912, 5.355, 22.708], [8.372, 3.978, 17.829], [1.141, 7.104, 24.464], [-0.222, 3.608, 22.992], [5.185, 3.568, 20.862], [6.462, 9.146, 20.289], [8.834, 0.105, 24.512], [9.161, 8.859, 22.696], [4.181, 2.281, 18.81], [3.582, 0.1, 24.514], [1.192, 1.864, 22.508], [5.9, 7.508, 14.064], [6.245, 0.716, 18.12], [5.266, 7.201, 20.826], [8.39, 7.095, 18.359], [5.029, 3.607, 22.995], [8.348, 8.136, 20.233], [5.92, 1.808, 19.899], [8.327, 3.21, 15.833], [3.914, 1.857, 22.708], [1.188, 8.856, 22.505], [8.838, 3.606, 24.515], [5.024, 0.105, 22.989], [8.692, 8.309, 16.595], [0.597, 5.12, 20.165], [1.145, 3.607, 24.469], [9.672, 0.516, 13.33], [9.162, 5.358, 22.705], [1.41, 7.722, 17.429], [2.454, 1.422, 20.466], [9.402, -0.171, 18.602], [1.987, 6.008, 18.828], [6.36, 3.833, 17.132], [2.554, 9.102, 10.507], [4.056, -0.001, 17.271], [6.24, 9.608, 15.769], [6.239, 3.364, 15.36], [2.849, 2.583, 14.451], [8.682, 6.177, 13.749], [0.44, 1.943, 15.701], [3.319, 7.831, 17.352], [9.397, 7.102, 15.36], [6.554, 4.526, 13.619], [4.67, 9.134, 19.152], [7.285, 5.533, 19.002], [1.962, 0.898, 18.324], [6.293, 10.069, 13.093], [2.355, 5.081, 14.006], [1.882, 8.577, 19.493], [6.947, 6.228, 13.138], [4.641, 4.408, 15.132], [9.356, 1.927, 14.767], [9.638, 9.229, 12.906], [0.581, 6.613, 16.126]]}, "notes_on_the_results": {"known_limit": "Where our DFT code holds a lanthanide's 4f shell in the core, it uses pslibrary's PAW files with an added f projector. That projector was set by agreement with VASP, so a repeat in VASP isn't wholly independent. "}, "run_times": ["melt and quench of 2 cells with the learned potential PET-MAD, 64 runs (170 atoms): 2,063 to 6,745 s each on 4 vCPUs (AMD EPYC, Intel Xeon).", "r²SCAN relaxation in our DFT code, 128 runs (170 atoms): 132 to 729 s each on 16 vCPUs (AMD EPYC, Intel Xeon).", "HSE06 single point in our DFT code, 4 runs (170 atoms): 686 to 1,830 s each on 16 vCPUs (AMD EPYC, Intel Xeon)."]}